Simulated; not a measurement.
{"formula": "C3H7KN8O4", "space_group": "P-1", "property": "band gap", "method": {"name": "HSE06, without phonons or spin–orbit coupling, but for the values that name the coupling", "program": "dft", "known_error": "In our tests on crystals other than halides to which it gave 4 to 6 eV, HSE06 missed 14 measured band gaps by 0.4 eV on average, nearly always too narrow, and 28 edges of absorption by as much, either way."}, "notes": ["Coordinates of k are in the reciprocal axes of the conventional cell."], "values": {"band_gap_eV": 4.29, "gap_type": "direct", "valence_top_at": "zone-boundary point k = (0, 0.5, −0.5)", "conduction_bottom_at": "zone-boundary point k = (0, 0.5, −0.5)", "least_direct_gap_eV": 4.29, "band_gap_with_spin_orbit_eV": 4.29}, "structure": {"cell": {"a": 6.381, "b": 8.291, "c": 9.517, "alpha": 101.2, "beta": 108.54, "gamma": 93.87}, "sites": [["K", "2i", 0.2129, 0.1562, 0.2019], ["C", "2i", 0.1224, 0.5865, 0.3543], ["C", "2i", 0.2122, 0.8577, 0.4579], ["C", "2i", 0.2968, 0.0158, 0.5647], ["O", "2i", 0.1021, 0.4347, 0.3393], ["O", "2i", 0.2317, 0.9378, 0.9435], ["O", "2i", 0.2556, 0.3925, 0.0374], ["O", "2i", 0.4528, 0.7181, 0.1036], ["N", "2i", 0.0626, 0.6798, 0.2493], ["N", "2i", 0.1127, 0.8462, 0.3119], ["N", "2i", 0.2215, 0.7042, 0.4898], ["N", "2i", 0.3251, 0.666, 0.6302], ["N", "2i", 0.289, 0.1585, 0.5183], ["N", "2i", 0.3943, 0.0391, 0.7157], ["N", "2i", 0.3838, 0.2785, 0.6425], ["N", "2i", 0.4449, 0.2037, 0.7572], ["H", "2i", 0.037, 0.3608, 0.8638], ["H", "2i", 0.201, 0.6471, 0.6745], ["H", "2i", 0.3017, 0.9596, 0.8708], ["H", "2i", 0.3151, 0.8582, 0.9936], ["H", "2i", 0.3137, 0.5106, 0.0771], ["H", "2i", 0.3738, 0.5519, 0.6059], ["H", "2i", 0.3645, 0.3489, 0.992]], "relaxed_in": "r²SCAN+rVV10", "starting_structure": "a calculated one from the Materials Cloud three-dimensional crystals database, as copied in the data set Massive Atomic Diversity"}, "ground_state": {"method": "r²SCAN+rVV10", "program": "dft", "energy_above_hull_meV_per_atom": 278, "band_gap_eV": 3.36, "magnetic_order": "none"}, "notes_on_the_results": {"notes": ["The conduction bands are as low at a point near k = (0.17, −0.1, 0.39), to within 0.01 eV.", "Spin–orbit coupling doesn't change the gap in r²SCAN on this structure, and so is taken not to change HSE06's."]}, "run_times": {"this_property": ["HSE06 single point with band energies (46 atoms, 12 k-points, bands at 7 k-points): 27 s on 16 vCPUs (AMD EPYC).", "r²SCAN single point, 2 runs (46 atoms): 8 s (24 k-points) and 17 s (96 k-points) on 16 vCPUs (AMD EPYC).", "r²SCAN single point with band energies, 2 runs (46 atoms, 24 k-points): 12 s (bands at 23 k-points) and 17 s (bands at 68 k-points) on 16 vCPUs (AMD EPYC).", "r²SCAN+SOC single point with band energies (46 atoms, 24 k-points, with a search for the band edges over many further k-points): 88 s on 16 vCPUs (AMD EPYC).", "Together these used 45 vCPU-minutes.", "Of these, the runs added for a study of the band edges with spin–orbit coupling (methods run: r²SCAN, r²SCAN+SOC) used 38 vCPU-minutes.", "A calculation may also rest on runs that weren't added for it."]}}